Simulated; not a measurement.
{"formula": "ScZrFeIr", "space_group": "F-43m", "property": "relaxed structure and formation energy", "method": {"name": "r²SCAN", "program": "dft", "known_error": "On magnetic metals in our tests, it missed measured formation enthalpies by 0.08 eV per atom and volumes by 2% on average. Its competing phases and elements may have used any of our builds. Put on one zero, their energies agreed within 0.13 meV per atom in nine of ten, but about one magnetic run in fifty ended in another state."}, "notes": ["A learned potential took the relaxation's first steps, and DFT finished it. No distortion of lower symmetry was looked for, except any that an order of spins or orbitals brings, so the crystal may be unstable against one.", "The values with spin–orbit coupling rest on a further run, with no atom moved and the spins started along c. All the others leave it out.", "The hull is built from a list of measured and predicted phases of these elements, in the same method. Most of those were relaxed by a learned potential and then loosely by DFT, which in a few left the potential's cell as it was.", "In our tests the cohesive energies of 22 transition metals missed by 0.4 eV per atom on average, and a compound carries its elements' errors in proportion.", "The states at the Fermi level are averaged over about 0.1 eV.", "Our list of phases has no other structure of this formula, so none was compared.", "r²SCAN puts the magnetic metals Cr, Fe and Co too low in energy beside many of their compounds, so one that has been made can seem unstable, most of all where that element is among its competing phases. In our tests, the formation energies of CoSb, Co₂P, Zr₂Co, HfCo₂, FeGe, FeSi and Cr₃Si lay about 0.1 to 0.2 eV per atom above measured ones, but those of Pt's alloys with Cr or Fe (CrPt₃, FePt, FePt₃ and Fe₃Pt) lay about as far below.", "r²SCAN can give a metal moments that are too large, or that the real one lacks, and can choose the wrong order."], "caution": "Some of these results are doubtful; see the notes after them.", "structure": {"cell": {"a": 6.428}, "sites": [["Sc", "4a", 0, 0, 0], ["Zr", "4b", 0.5, 0.5, 0.5], ["Fe", "4c", 0.25, 0.25, 0.25], ["Ir", "4d", 0.75, 0.75, 0.75]], "relaxed_in": "r²SCAN", "before_relaxation": {"source": "a calculated one from the Alexandria database", "space_group": "F-43m", "cell": {"a": 6.434}, "sites": [["Sc", "4a", 0, 0, 0], ["Zr", "4b", 0.5, 0.5, 0.5], ["Fe", "4c", 0.25, 0.25, 0.25], ["Ir", "4d", 0.75, 0.75, 0.75]]}}, "values": {"formation_energy_eV_per_atom": -0.575, "energy_above_hull_meV_per_atom": 95, "cohesive_energy_eV_per_atom": 5.95, "band_gap_eV": 0.0, "states_at_fermi_level_per_eV_per_atom": 0.36, "unenhanced_sommerfeld_coefficient_mJ_per_K2_per_mol_of_atoms": 0.85, "density_g_per_cm3": 9.61, "volume_Å3_per_atom": 16.6, "magnetic_order": "antiferromagnetic", "kind_of_order_is_decided_in_this_method": true, "net_moment_μB_per_formula_unit": 0.0, "formation_energy_with_spin_orbit_eV_per_atom": -0.57, "band_gap_with_spin_orbit_eV": 0.0, "states_at_fermi_level_with_spin_orbit_per_eV_per_atom": 0.37, "dimensions_of_bonding": 3, "is_polar": false, "nearest_neighbours_Å": {"Sc–Ir": 2.78, "Zr–Fe": 2.78}, "neighbours": {"Sc": "4 Ir at 2.78 Å, 4 Fe at 2.78 Å and 6 Zr at 3.21 Å", "Zr": "4 Fe at 2.78 Å, 4 Ir at 2.78 Å and 6 Sc at 3.21 Å", "Fe": "4 Zr at 2.78 Å, 4 Sc at 2.78 Å and 6 Ir at 3.21 Å", "Ir": "4 Sc at 2.78 Å, 4 Zr at 2.78 Å and 6 Fe at 3.21 Å"}, "lowest_mixture_of_other_formulas": [{"formula": "ZrFe2", "space_group": "Fd-3m", "share_of_atoms": 0.375, "formation_energy_eV_per_atom": -0.199, "structure_is_from": "the Materials Project"}, {"formula": "ScZrIr", "space_group": "Pnma", "share_of_atoms": 0.375, "formation_energy_eV_per_atom": -0.838, "structure_is_by_analogy": true}, {"formula": "ScIr", "space_group": "Pm-3m", "share_of_atoms": 0.25, "formation_energy_eV_per_atom": -1.122, "structure_is_from": "the Materials Project"}], "energy_above_that_mixture_meV_per_atom": 95}, "notes_on_the_results": {"notes": ["The formation energy is relative to hcp Sc (ferromagnetic in r²SCAN, unlike the real metal; the moments lower that metal by about 40 meV per Sc atom), ω-Zr (lower in r²SCAN than its usual form), ferromagnetic bcc Fe and fcc Ir.", "In its magnetic order, a distortion strains the crystal by up to 0.4%, which is averaged out in the structure that is given."]}, "run_times": {"relaxation_and_ground_state": ["The learned potential PET-OMat, first guess at the structure, which DFT may not use (4 atoms): 10 s on 4 vCPUs (AMD EPYC).", "r²SCAN single point, 10 runs: from 6 s (4 atoms, 8×8×8 k-mesh, light settings) to 58 s (8 atoms, 640 k-points, spin-polarised) on 4 vCPUs (AMD EPYC), summing to 4.1 min.", "r²SCAN relaxation, 2 runs (4 atoms, 8×8×8 k-mesh, spin-polarised): 11 s (6 steps) and 15 s (5 steps) on 4 vCPUs (AMD EPYC).", "r²SCAN relaxation, 5 runs (spin-polarised): from 14 s (4 atoms, 15×15×15 k-mesh, 4 steps) to 23 s (8 atoms, 640 k-points, 4 steps) on 16 vCPUs (AMD EPYC), summing to 92 s.", "r²SCAN single point, 3 runs (spin-polarised, light settings): from 10 s (4 atoms, 432 k-points) to 43 s (8 atoms, 216 k-points) on 4 vCPUs (AMD EPYC), summing to 67 s.", "r²SCAN single point with band energies (8 atoms, 640 k-points, bands at 160 k-points, spin-polarised): 33 s on 16 vCPUs (AMD EPYC).", "r²SCAN single point with density of states (8 atoms, 245 k-points, 1,960-point k-mesh for the density of states, spin-polarised): 18 s on 16 vCPUs (AMD EPYC).", "r²SCAN+SOC single point with density of states (8 atoms, 245 k-points, 1,960-point k-mesh for the density of states): 47 s on 16 vCPUs (AMD EPYC).", "Together these used 74 vCPU-minutes."]}}